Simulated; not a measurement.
{"formula": "FeV2O6", "space_group": "P1", "property": "relaxed structure and formation energy", "method": {"name": "r²SCAN+U (U = 2.5 eV on Fe and 1 eV on V)", "program": "dft", "known_error": "On oxides and halides with a U in our tests, it missed measured formation enthalpies by 0.03 eV per atom and volumes by 1% on average. Its competing phases and elements may have used any of our builds. Put on one zero, their energies agreed within 0.13 meV per atom in nine of ten, but about one magnetic run in fifty ended in another state."}, "notes": ["DFT took every step of the relaxation. No distortion of lower symmetry was looked for, except any that an order of spins or orbitals brings, so the crystal may be unstable against one.", "The hull is built from a list of measured and predicted phases of these elements, in the same method. Most of those were relaxed by a learned potential and then loosely by DFT, which in a few left the potential's cell as it was.", "The energies of the metals with a U, and of O₂, F₂ and Cl₂, each have a shift that is fitted to measured formation enthalpies.", "A label such as V1 counts that element's sites, in the structure's order.", "The formation energy is relative to Fe's fitted energy, V's fitted energy and O₂'s fitted energy.", "Its gap is called direct or indirect in the zone of the magnetic cell, which is twice as large as the crystal's primitive cell and folds its bands.", "In our tests on oxides, the gap in r²SCAN with a U missed measured ones by 0.5 eV on average, and was about as often too wide as too narrow.", "r²SCAN+U can choose the wrong magnetic order, or give one to a crystal that really has none."], "caution": "Some of these results are doubtful; see the notes after them.", "structure": {"cell": {"a": 5.169, "b": 5.34, "c": 5.507, "alpha": 62.82, "beta": 87.97, "gamma": 90.36}, "sites": [["Fe", "1a", 0, 0, 0], ["V", "1a", 0.0104, 0.2404, 0.3818], ["V", "1a", 0.5029, 0.9906, 0.5218], ["O", "1a", 0.0187, 0.5854, 0.2179], ["O", "1a", 0.2434, 0.1245, 0.6699], ["O", "1a", 0.2585, 0.097, 0.2447], ["O", "1a", 0.4942, 0.6599, 0.6809], ["O", "1a", 0.7649, 0.1124, 0.6706], ["O", "1a", 0.7633, 0.1074, 0.2348]], "relaxed_in": "r²SCAN+U (U = 2.5 eV on Fe and 1 eV on V)", "before_relaxation": {"source": "a calculated one from the Alexandria database", "space_group": "P1", "cell": {"a": 5.246, "b": 5.512, "c": 5.614, "alpha": 62.12, "beta": 88.11, "gamma": 89.45}, "sites": [["Fe", "1a", 0, 0, 0], ["V", "1a", 0.0054, 0.2447, 0.3844], ["V", "1a", 0.5029, 0.9984, 0.5084], ["O", "1a", 0.0075, 0.5879, 0.2225], ["O", "1a", 0.2411, 0.122, 0.6678], ["O", "1a", 0.2539, 0.1095, 0.2361], ["O", "1a", 0.5007, 0.6681, 0.6642], ["O", "1a", 0.7592, 0.1136, 0.6668], ["O", "1a", 0.7644, 0.1172, 0.2282]]}}, "values": {"formation_energy_eV_per_atom": -2.096, "energy_above_hull_meV_per_atom": 106, "band_gap_eV": 0.74, "gap_is_direct": false, "least_direct_gap_eV": 0.87, "density_g_per_cm3": 3.12, "volume_Å3_per_atom": 15.01, "magnetic_order": "antiferromagnetic", "kind_of_order_is_decided_in_this_method": true, "net_moment_μB_per_formula_unit": 0.0, "dimensions_of_bonding": 3, "is_polar": true, "nearest_neighbours_Å": {"V–O": 1.57, "Fe–O": 1.98}, "neighbours": {"Fe": "5 O at 1.98 to 2.15 Å [distorted FeO₅ square pyramid]", "V1": "5 O at 1.64 to 1.90 Å [VO₅ square pyramid]", "V2": "5 O (1 at 1.57 and 4 at 1.86 to 1.91 Å) [VO₅ square pyramid]", "O1": "1 V at 1.64 Å and 1 Fe at 1.98 Å (V–O–Fe 174°)", "O2, O3, O5 and O6": "2 V at 1.81 to 1.91 Å and 1 Fe at 2.01 to 2.15 Å", "O4": "1 V at 1.57 Å"}, "shortest_distances_of_other_pairs_Å": {"V–V": 2.85, "Fe–V": 2.92}, "lowest_mixture_of_other_formulas": [{"formula": "Fe2V4O13", "space_group": "P2_1/c", "share_of_atoms": 0.528, "formation_energy_eV_per_atom": -2.169, "structure_is_from": "the Materials Project"}, {"formula": "VO2", "space_group": "P2_1/c", "share_of_atoms": 0.333, "formation_energy_eV_per_atom": -2.465, "structure_is_from": "our own calculations"}, {"formula": "Fe2O3", "space_group": "R-3c", "share_of_atoms": 0.139, "formation_energy_eV_per_atom": -1.703, "structure_is_from": "the Materials Project"}], "energy_above_that_mixture_meV_per_atom": 106, "lower_form_from_a_second_start": {"space_group": "Amm2", "cell": {"a": 5.132, "b": 5.275, "c": 9.77}, "sites": [["Fe", "2a", 0, 0, 0], ["V", "2a", 0, 0, 0.3638], ["V", "2b", 0.5, 0, 0.4977], ["O", "2a", 0, 0, 0.1909], ["O", "2b", 0.5, 0, 0.6586], ["O", "8f", 0.2433, 0.2322, 0.4407]]}}, "measured": ["Measured on Fe(VO3)2 (phase not stated): formation enthalpy -1899 kJ/mol (298 K).", "Measured on Fe(VO3)2 (phase not stated): formation enthalpy -1899 kJ/mol, or -2.187 eV/atom (298 K)."], "notes_on_the_results": {"notes": ["Through its 5 O, Fe shares edges with 2 V, and corners with 5 V. Through its 5 O, V1 shares edges with 2 Fe and 2 V, and a corner with 1 Fe. Through its 5 O, V2 shares edges with 2 V, and corners with 4 Fe.", "Started from a learned potential's guess instead, DFT relaxes the crystal into another form, with space group Amm2 and 14.69 Å³ per atom, which is 32 meV per atom lower. That form is antiferromagnetic, with moments of up to 3.84 μB within atomic spheres.", "Neighbours in that form: Fe has 5 O (1 at 1.87 and 4 at 1.97 Å) [FeO₅ square pyramid]. V1 has 5 O (1 at 1.69 and 4 at 1.90 Å) [VO₅ square pyramid]. V2 has 5 O (1 at 1.57 and 4 at 1.88 Å) [VO₅ square pyramid]. O1 has 1 V at 1.69 Å and 1 Fe at 1.87 Å (V–O–Fe 180°). O2 has 1 V at 1.57 Å. O3 has 2 V at 1.88 and 1.90 Å and 1 Fe at 1.97 Å. The shortest V–V distance is 2.88 Å and Fe–V 2.95 Å.", "The other values and the later notes are of the crystal, and not of that form.", "Another structure of this formula, one from the Materials Project in space group C2/c, lies 91 meV per atom below the crystal. That structure has a formation energy of −2.188 eV per atom and 13.6 Å³ per atom, and is listed with 18 atoms in its primitive cell. On its own mesh of k-points, that structure's gap is 1.2 eV in r²SCAN+U (a full calculation may find another magnetic order, and a gap that differs by about 1 eV).", "Occupations of the d shells' natural orbitals, out of 1 for each spin, with U = 2.5 eV on Fe and 1 eV on V: Fe, majority 0.99 × 3, 0.98 × 2 and minority 0.91, 0.13, 0.08, 0.05, 0.04; V1, 0.37 × 2, 0.35, 0.33, 0.19 in both spins; V2, 0.40, 0.35, 0.34, 0.33, 0.19 in both spins.", "The electrons with a U may settle in several states, and this is the lowest that a search found in this cell."]}, "run_times": {"relaxation_and_ground_state": ["The learned potential PET-OMat, first guess at the structure, which DFT may not use (9 atoms): 7 s on 4 vCPUs (AMD EPYC).", "r²SCAN+U single point, 11 runs: from 15 s (9 atoms, 150 k-points, light settings) to 76 s (9 atoms, 64 k-points, spin-polarised) on 4 vCPUs (Intel Xeon), summing to 7.8 min.", "r²SCAN+U single point, 18 runs (spin-polarised): from 16 s (9 atoms, 160 k-points, light settings) to 2.0 min (18 atoms, 168 k-points) on 16 vCPUs, summing to 13 min.", "r²SCAN+U search for the lowest filling of the orbitals, 4 runs (spin-polarised, light settings): from 38 s (18 atoms, 12 k-points) to 3.9 min (9 atoms, 3×3×3 k-mesh) on 4 vCPUs (Intel Xeon), summing to 9.1 min.", "r²SCAN+U relaxation, 10 runs (spin-polarised): from 23 s (9 atoms, 64 k-points, 7 steps) to 12 min (18 atoms, 150 k-points, 27 steps) on 16 vCPUs (Intel Xeon), summing to 47 min.", "r²SCAN+U single point, 18 runs (spin-polarised): from 17 s (9 atoms, 150 k-points, light settings) to 3.6 min (36 atoms, 48 k-points, light settings) on 16 vCPUs, summing to 20 min.", "r²SCAN+U single point (18 atoms, 24 k-points, spin-polarised, light settings): 89 s on 4 vCPUs (Intel Xeon).", "r²SCAN+U single point with band energies, 3 runs (18 atoms, 168 k-points, spin-polarised): from 69 s (bands at 44 k-points) to 1.7 min (bands at 266 k-points) on 16 vCPUs (Intel Xeon), summing to 4.2 min.", "Together these used 24 vCPU-hours."]}}